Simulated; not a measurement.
{"formula": "LaMn2SiN", "space_group": "Cmcm", "property": "effective masses", "method": {"name": "r²SCAN without spin–orbit coupling or phonons, as the bare bands' conductivity masses, averaged over each edge's carriers at 300 K", "program": "The DFT code and BoltzTraP2 26.3.1", "known_error": "Our tests don't cover masses that fail their checks, or that are from a gap under 0.1 eV."}, "notes": ["Carrier masses, by BoltzTraP2 on the DFT code's bands in r²SCAN without spin–orbit coupling, whose gap is 0.07 eV. They are averaged over the carriers in all of a band edge's valleys at 300 K, with one relaxation time. Below, k is in the reciprocal axes of the conventional cell. The figures in these notes are only a guide, and aren't given as values.", "The remaining notes are on the crystal's structure and ground state.", "r²SCAN can choose the wrong magnetic order, or give one to a crystal that really has none."], "caution": "Some of these results are doubtful; see the notes after them.", "structure": {"cell": {"a": 3.879, "b": 11.38, "c": 7.267}, "sites": [["La", "4c", 0, 0.4565, 0.25], ["Mn", "8f", 0, 0.1646, 0.0574], ["Si", "4c", 0, 0.731, 0.25], ["N", "4a", 0, 0, 0]], "relaxed_in": "r²SCAN", "starting_structure": "a calculated one, made by putting other elements into a structure from the Materials Project or the Crystallography Open Database and relaxing it with the learned potential PET-OMat"}, "values": {"electron_mass_mₑ": null, "hole_mass_mₑ": null}, "ground_state": {"method": "r²SCAN", "program": "dft", "energy_above_hull_meV_per_atom": 0, "magnetic_order": "antiferromagnetic"}, "notes_on_the_results": {"notes": ["Electrons, whose edge lies at a point near k = (0.29, 0, 0): 0.88 mₑ along c, 1.75 along a and 4.36 along b, with a harmonic mean of 1.55. Their density-of-states mass, with all bands and valleys, is 3.64 mₑ. At the edge's own wavevector, the next band of its spin lies 0.51 eV higher. Among the states within 0.1 eV of the edge, that vertical distance falls to about 0.22 eV.", "Holes, whose edge lies at Γ: 0.32 mₑ along c, 1.15 along a and 1.62 along b, with a harmonic mean of 0.66. Their density-of-states mass, with all bands and valleys, is 0.78 mₑ. At the edge's own wavevector, the next band of its spin lies 0.46 eV lower. Among the states within 0.1 eV of the edge, that vertical distance falls to about 0.28 eV.", "With a gap under 0.1 eV the masses are unsure, since a slight error in the levels could close it, or change a light mass greatly.", "The remaining notes are on the crystal's structure and ground state.", "Calculated moments can open a gap as narrow as this crystal's in one that is really a metal, as r²SCAN's do in TaSe₂, though a real gap may also be wider."]}, "run_times": {"this_property": ["r²SCAN single point with band energies, 7 runs (10 atoms, 540 k-points, spin-polarised): from 26 s (bands at 33 k-points) to 51 s (bands at 320 k-points) on 16 vCPUs (AMD EPYC), summing to 4.2 min.", "BoltzTraP2, band interpolation and Boltzmann transport (10 atoms, 8 bands, 597 irreducible k-points): 30 s on 4 vCPUs (AMD EPYC).", "Together these used 69 vCPU-minutes."]}}